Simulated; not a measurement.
{"formula": "FrInBr3", "space_group": "P-3", "property": "electric field gradients and quadrupole couplings", "method": {"name": "r²SCAN+rVV10", "program": "dft", "known_error": "In our tests on 74 crystals, 83 quadrupole couplings of various elements lay typically 10% from the measured ones, and within 25% four times in five, though small ones can be far off."}, "notes": ["The gradients are for atoms at rest. Vzz is the tensor's principal value of largest size. A coupling is the size of eQVzz/h, for the isotope's tabulated quadrupole moment Q (Stone, IAEA, INDC(NDS)-0833, 2021). A site's number counts its element's sites in the structure's order.", "Spin–orbit coupling is left out, which can move the gradients at and beside In. In our tests it moved some heavy elements' by next to nothing, and Bi's in Bi₂Se₃ by over half.", "We haven't compared a gradient at Fr1 and Fr2 with measurement, so the known error doesn't cover it.", "The remaining notes are on the crystal's structure and ground state.", "Nearly all the compounds of Fr from which the hull is built are copies of like elements' compounds, so a missing competing phase is likelier than usual.", "The gap of a halide in r²SCAN+rVV10 is typically 25 to 35% too narrow, by our tests."], "values": {"sites": {"Fr1": {"Vzz_1e21_V_per_m2": 19.5, "asymmetry": 0.0}, "Fr2": {"Vzz_1e21_V_per_m2": -5.63, "asymmetry": 0.0}, "In1": {"Vzz_1e21_V_per_m2": -15.9, "asymmetry": 0.0, "isotope": "115In", "quadrupole_coupling_size_MHz": 296, "highest_NQR_line_MHz": 49.4}, "In2": {"Vzz_1e21_V_per_m2": -15.8, "asymmetry": 0.0, "isotope": "115In", "quadrupole_coupling_size_MHz": 294, "highest_NQR_line_MHz": 49.0}, "Br1": {"Vzz_1e21_V_per_m2": 29.3, "asymmetry": 0.06, "Vzz_axis": "towards a neighbouring In", "isotope": "79Br", "quadrupole_coupling_size_MHz": 219, "highest_NQR_line_MHz": 110}, "Br2": {"Vzz_1e21_V_per_m2": 28.7, "asymmetry": 0.06, "Vzz_axis": "towards a neighbouring In", "isotope": "79Br", "quadrupole_coupling_size_MHz": 214, "highest_NQR_line_MHz": 107}}}, "structure": {"cell": {"a": 9.043, "c": 11.347}, "sites": [["Fr", "2c", 0, 0, 0.2039], ["Fr", "2d", "1/3", "2/3", 0.3718], ["In", "2d", "1/3", "2/3", 0.7517], ["In", "2d", "1/3", "2/3", 0.9938], ["Br", "6g", 0.0902, 0.4094, 0.107], ["Br", "6g", 0.1154, 0.3936, 0.6379]], "relaxed_in": "r²SCAN+rVV10", "starting_structure": "a guess, made by putting other elements into another crystal's structure, with its cell estimated from like compounds, by learned potentials and a fit to DFT's volumes"}, "ground_state": {"method": "r²SCAN+rVV10", "program": "dft", "energy_above_hull_meV_per_atom": 15, "magnetic_order": "none"}, "notes_on_the_results": {"notes": ["By Löwdin's projections, Br1's p orbital along the axis of Vzz holds 1.64 electrons, and the two across it 1.92 each on average; Br2's p orbital along the axis of Vzz holds 1.65 electrons, and the two across it 1.93 each on average. These counts move charge from anions to cations, so they compare only between sites with like neighbours, and to about 0.03 electron. In our tests such counts followed large changes of a gradient, but not always those of about 10%.", "The remaining notes are on the crystal's structure and ground state.", "Another structure of this formula, one built by analogy with a form of CsInBr₃, in space group Fm-3m, lies 5 meV per atom below the crystal."]}, "run_times": {"this_property": ["r²SCAN+rVV10 single point with electric field gradients (20 atoms, 4×4×4 k-mesh): 28 s on 16 vCPUs (Intel Xeon).", "r²SCAN+rVV10 single point (20 atoms, 4×4×4 k-mesh): 34 s on 16 vCPUs (Intel Xeon).", "Together these used 17 vCPU-minutes."]}}